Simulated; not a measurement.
{"formula": "Pd7Ge", "space_group": "Fm-3m", "property": "relaxed structure and formation energy", "method": {"name": "r²SCAN", "program": "dft", "known_error": "On alloys and other crystals with few anions or none in our tests, it missed measured formation enthalpies by 0.05 eV per atom and volumes by 1.5% on average. Its competing phases and elements may have used one too. Put on one zero, their energies agreed within 0.13 meV per atom in nine of ten, but about one magnetic run in fifty ended in another state."}, "notes": ["A learned potential took the relaxation's first steps, and DFT finished it. No distortion of lower symmetry was looked for, except any that an order of spins or orbitals brings, so the crystal may be unstable against one.", "The hull is built from a list of measured and predicted phases of these elements, in the same method. Most of those were relaxed by a learned potential and then loosely by DFT, which in a few left the potential's cell as it was.", "In our tests the cohesive energies of 22 transition metals missed by 0.4 eV per atom on average, and a compound carries its elements' errors in proportion.", "The states at the Fermi level are averaged over about 0.1 eV.", "A label such as Pd1 counts that element's sites, in the structure's order.", "The formation energy is relative to fcc Pd (ferromagnetic in r²SCAN, unlike the real metal; the moments lower it by about 10 meV per atom) and diamond Ge.", "Our list of phases has no other structure of this formula, so none was compared."], "values": {"formation_energy_eV_per_atom": -0.185, "energy_above_hull_meV_per_atom": 48, "cohesive_energy_eV_per_atom": 4.26, "band_gap_eV": 0.0, "states_at_fermi_level_per_eV_per_atom": 1.21, "unenhanced_sommerfeld_coefficient_mJ_per_K2_per_mol_of_atoms": 2.86, "density_g_per_cm3": 11.44, "volume_Å3_per_atom": 14.83, "magnetic_order": "none", "dimensions_of_bonding": 3, "is_polar": false, "nearest_neighbours_Å": {"Pd–Ge": 2.76, "Pd–Pd": 2.76}, "neighbours": {"Pd1": "12 Pd at 2.76 Å [cuboctahedron]", "Pd2": "10 Pd at 2.76 Å and 2 Ge at 2.76 Å [cuboctahedron]", "Ge": "12 Pd at 2.76 Å [cuboctahedron]"}, "lowest_mixture_of_other_formulas": [{"formula": "Pd5Ge", "space_group": "C2/m", "share_of_atoms": 0.75, "formation_energy_eV_per_atom": -0.31, "structure_is_from": "the Materials Project"}, {"formula": "Pd", "share_of_atoms": 0.25}], "energy_above_that_mixture_meV_per_atom": 48}, "structure": {"cell": {"a": 7.801}, "sites": [["Pd", "4a", 0, 0, 0], ["Pd", "24d", 0, 0.25, 0.25], ["Ge", "4b", 0.5, 0.5, 0.5]], "relaxed_in": "r²SCAN", "before_relaxation": {"source": "a calculated one from the Alexandria database", "space_group": "Fm-3m", "cell": {"a": 7.88}, "sites": [["Pd", "4a", 0, 0, 0], ["Pd", "24d", 0, 0.25, 0.25], ["Ge", "4b", 0.5, 0.5, 0.5]]}}, "notes_on_the_results": {"notes": ["The relaxed crystal is itself among the listed phases, one from Alexandria.", "No lower state came from starting with parallel or opposed spins. The first, coarse run had moments, which died in the relaxation."]}, "run_times": {"relaxation_and_ground_state": ["The learned potential PET-MAD, first guess at the structure, which DFT may not use (8 atoms): 10 s on 4 vCPUs (Intel Xeon).", "r²SCAN single point, 11 runs (8 atoms): from 5 s (432 k-points, light settings) to 12 s (7×7×7 k-mesh, spin-polarised, light settings) on 4 vCPUs (AMD EPYC), summing to 93 s.", "r²SCAN single point (16 atoms, 216 k-points, spin-polarised, light settings): 14 s on 16 vCPUs (AMD EPYC).", "r²SCAN relaxation, 2 runs (8 atoms, 7×7×7 k-mesh, spin-polarised, 4 steps): 14 to 15 s each on 4 vCPUs (AMD EPYC).", "r²SCAN single point with band energies (8 atoms, 7×7×7 k-mesh, bands at 72 k-points): 10 s on 4 vCPUs (AMD EPYC).", "Together these used 13 vCPU-minutes."]}}